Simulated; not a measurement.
{"formula": "Zn3GaRhO6", "space_group": "R3m", "property": "Seebeck coefficient against doping and temperature", "of": {"carriers": "electrons"}, "method": {"name": "Boltzmann equation at a constant relaxation time, on r²SCAN's bands with spin–orbit coupling", "program": "The DFT code and BoltzTraP2 26.3.1", "known_error": "In our tests on 18 doped crystals with gaps under 1 eV in r²SCAN, it missed 76 measured coefficients by 24 μV/K in the median, and nine in ten by under 100. Our checks add no k-points between the lines that a note describes, so a value can occasionally be off by several times what they show, above all where many bands cross near an edge, as in a supercell."}, "notes": ["Each mass is that of one parabolic band with as many electrons and the same conductivity or Seebeck coefficient. Those are of the electrons alone, and count the undoped crystal's own among them.", "The values without an axis are for grains of all orientations side by side.", "While one sign of carrier conducts, the coefficient depends on how the relaxation time changes with energy, and not on its length. The second set of values has scattering in proportion to the density of states, which in doped crystals missed measurements by more, nearly always falling short, and sometimes had the wrong sign.", "The highest power factor is sought among the dopings of 10¹⁷ to 10²¹ per cm³ that give the coefficient the carriers' own sign, and leave the Fermi level within 0.5 eV of the gap.", "Doping only moves the Fermi level in the static crystal's bands, which is crude at 10²¹ per cm³. Phonon drag and polarons are left out, and whether the crystal can be so doped or so heated isn't calculated.", "The remaining notes are on the crystal's structure and ground state.", "The gap of an oxide of Zn, Cd, In or tetravalent Sn in r²SCAN is often half the real one."], "caution": "Some of these results are doubtful; see the notes after them.", "structure": {"cell": {"a": 3.224, "c": 41.029}, "sites": [["Zn", "3a", 0, 0, 0], ["Zn", "3a", 0, 0, 0.1286], ["Zn", "3a", 0, 0, 0.5258], ["Ga", "3a", 0, 0, 0.3976], ["Rh", "3a", 0, 0, 0.2629], ["O", "3a", 0, 0, 0.0644], ["O", "3a", 0, 0, 0.1766], ["O", "3a", 0, 0, 0.3493], ["O", "3a", 0, 0, 0.4461], ["O", "3a", 0, 0, 0.5735], ["O", "3a", 0, 0, 0.9524]], "relaxed_in": "r²SCAN", "starting_structure": "a calculated one, made by putting other elements into a structure from the Materials Project or the Crystallography Open Database and relaxing it with the learned potential PET-OMat"}, "values": {"net_doping_per_cm3": [1e+18, 1e+19, 1e+20, 1e+21], "seebeck_coefficient_microvolt_per_K": {"300 K": [-355, -170, -49, null], "600 K": [-445, -252, -92, null], "900 K": [-436, -302, -128, null]}, "seebeck_coefficient_with_scattering_by_density_of_states_microvolt_per_K": {"300 K": [-308, -128, -19, null], "600 K": [-392, -201, -51, null], "900 K": [-410, -249, -83, null]}, "seebeck_coefficient_by_axis_microvolt_per_K": {"a": {"300 K": [-356, -172, -54, null], "600 K": [-451, -258, -101, null], "900 K": [-438, -312, -139, null]}, "c": {"300 K": [-351, -165, -29, null], "600 K": [-429, -234, -54, null], "900 K": [-431, -268, -75, null]}}, "conductivity_over_relaxation_time_1e18_per_ohm_m_s": {"300 K": [0.081, 0.79, 6.8, null], "600 K": [0.075, 0.74, 6.4, null], "900 K": [0.1, 0.68, 6.0, null]}, "conductivity_over_relaxation_time_by_axis_1e18_per_ohm_m_s": {"a": {"300 K": [0.088, 0.87, 7.9, null], "600 K": [0.084, 0.84, 7.7, null], "900 K": [0.12, 0.8, 7.4, null]}, "c": {"300 K": [0.065, 0.63, 4.5, null], "600 K": [0.057, 0.55, 3.8, null], "900 K": [0.068, 0.45, 3.2, null]}}, "undoped_seebeck_coefficient_microvolt_per_K": {"600 K": -636, "900 K": -426}, "undoped_seebeck_coefficient_with_scattering_by_density_of_states_microvolt_per_K": {"600 K": -681, "900 K": -455}, "undoped_seebeck_coefficient_by_axis_microvolt_per_K": {"a": {"600 K": -612, "900 K": -413}, "c": {"600 K": -712, "900 K": -477}}, "undoped_conductivity_over_relaxation_time_1e18_per_ohm_m_s": {"600 K": 0.0027, "900 K": 0.062}, "undoped_conductivity_over_relaxation_time_by_axis_1e18_per_ohm_m_s": {"a": {"600 K": 0.003, "900 K": 0.073}, "c": {"600 K": 0.0019, "900 K": 0.039}}, "undoped_carriers_of_each_sign_per_cm3": {"600 K": 3.3e+16, "900 K": 8.3e+17}, "fermi_level_above_the_conduction_band_bottom_eV": {"300 K": [-0.04, 0.03, 0.21, null], "600 K": [-0.14, -0.01, 0.19, null], "900 K": [-0.23, -0.07, 0.17, null]}, "conductivity_mass_in_electron_masses": {"300 K": [0.35, 0.36, 0.42, null], "600 K": [0.38, 0.38, 0.44, null], "900 K": [0.41, 0.41, 0.47, null]}, "seebeck_mass_in_electron_masses": {"300 K": [0.34, 0.34, 0.35, null], "600 K": [0.34, 0.35, 0.35, null], "900 K": [0.35, 0.35, 0.35, null]}, "highest_power_factor_over_relaxation_time_1e10_W_per_m_K2_s": {"300 K": 2.4, "600 K": 6.2, "900 K": 10}, "doping_at_that_power_factor_per_cm3": {"300 K": 2e+19, "600 K": 4e+19, "900 K": 7e+19}, "seebeck_coefficient_at_that_power_factor_microvolt_per_K": {"300 K": -136, "600 K": -143, "900 K": -154}, "gap_of_these_bands_eV": 0.85}, "ground_state": {"method": "r²SCAN", "program": "dft", "energy_above_hull_meV_per_atom": 32, "magnetic_order": "none"}, "notes_on_the_results": {"notes": ["The undoped crystal's own electrons and holes change the coefficient by 10 μV/K or more up to 10¹⁸ per cm³ at 900 K, and the second set's often at heavier doping and lower temperature too. Those values hang on the gap, and on giving electrons and holes the same relaxation time. r²SCAN usually makes a gap too narrow. HSE06 gives these bands a gap of 2.30 eV.", "The bands have a gap of 0.85 eV, against a gap of 0.85 eV without spin–orbit coupling.", "The sums count the calculated bands' states within 1.2 eV of the band edges, with BoltzTraP2's limit on the Fermi function's argument (fd._FD_XMAX) set to 60. For the second set, our script finds the mean squared velocity at each energy in bins of 0.005 meV, on up to eight randomly shifted k-meshes.", "BoltzTraP2 interpolated the bands from 967 k-points that symmetry leaves distinct, and misses further points near the edges by about 1 meV. The crystal's lattice planes lie up to 13.7 Å apart, so each k-point near a band edge was put on a line of 16 across the zone, at right angles to those planes. As a check, the sums were repeated with lines of half as many, and with a Fourier series that is smoother from one line to the next, each time with other random shifts. That changes the given tables of Seebeck coefficients and conductivities by 1% or less, with a coefficient's size taken as at least 86 μV/K and at most 500.", "The undoped values hang on the gap, and the coefficient above all on the assumption that electrons and holes have the same relaxation time. At 600 K they hold only for a perfect crystal, since a real one's defects can outnumber so few carriers. At 300 K so few carriers cross the gap that they aren't given.", "A null Seebeck coefficient at one doping is where the Fermi level would lie over 0.5 eV beyond the gap, which wasn't calculated."]}, "run_times": {"this_property": ["r²SCAN+SOC single point with band energies, 3 runs (11 atoms, 196 k-points): from 8 s (bands at 40 k-points) to 33 s (bands at 66 k-points) on 16 vCPUs, summing to 54 s.", "r²SCAN+SOC single point with band energies, 4 runs (11 atoms, 196 k-points): from 2.0 min (bands at 219 k-points) to 4.2 min (bands at 218 k-points) on 4 vCPUs (Intel Xeon), summing to 13 min.", "BoltzTraP2, band interpolation and Boltzmann transport, 3 runs (11 atoms, 10 bands): from 15 s (491 irreducible k-points) to 50 s (967 irreducible k-points) on 4 vCPUs (AMD EPYC), summing to 99 s.", "Together these used 72 vCPU-minutes."]}}